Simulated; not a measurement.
{"formula": "Sc6PtSn2", "space_group": "P-62m", "property": "plasma frequency and Fermi velocity", "method": {"name": "r²SCAN", "program": "The DFT code and BoltzTraP2 26.3.1", "known_error": "In our tests on 28 metals, its plasma frequencies missed the measured ones by 13% in the median and were mostly too high, most of all in the magnets Fe and FeSn, at 1.7 and 2.6 times the measured."}, "notes": ["BoltzTraP2 interpolated the bands from 108 irreducible k-points. The sums over the Fermi surface are at 300 K, without spin–orbit coupling. The plasma frequency is Drude's, unscreened. All electrons are taken to have one mean free path λ, which isn't calculated. Correlations that make electrons heavier are left out.", "These are the figures of the magnetic order that is given, and can change much with that order.", "The remaining notes are on the crystal's structure and ground state.", "r²SCAN can give a metal moments that are too large, or that the real one lacks, and can choose the wrong order."], "structure": {"cell": {"a": 7.878, "c": 3.804}, "sites": [["Sc", "3f", 0.3957, 0, 0], ["Sc", "3g", 0.7544, 0, 0.5], ["Pt", "1a", 0, 0, 0], ["Sn", "2d", "1/3", "2/3", 0.5]], "relaxed_in": "r²SCAN", "starting_structure": "a calculated one from the Alexandria database"}, "values": {"plasma_frequency_eV": 2.73, "rms_fermi_velocity_1e5_m_per_s": 2.98, "resistivity_times_mean_free_path_1e-16_ohm_m2": 21.8, "lowest_plasma_frequency_eV": 1.47, "highest_plasma_frequency_eV": 4.24, "resistivity_times_mean_free_path_along_best_axis_1e-16_ohm_m2": 9.51, "resistivity_times_mean_free_path_along_worst_axis_1e-16_ohm_m2": 61.5, "spin_polarisation_of_current_percent": 15}, "ground_state": {"method": "r²SCAN", "program": "dft", "energy_above_hull_meV_per_atom": 26, "magnetic_order": "ferromagnetic"}, "notes_on_the_results": {"notes": ["The plasma frequency is 1.47 eV in the ab plane and 4.24 along c, with a root mean square of 2.73.", "The resistivity times λ is 61.5 × 10⁻¹⁶ Ω m² in the ab plane and 9.51 along c, with a harmonic mean of 21.8.", "The mean plasma frequency is 2.07 eV for the majority spin and 1.77 eV for the minority spin, which add in squares. In these sums the two spins have 0.58 and 0.15 states per eV and atom, with root-mean-square velocities of 2.54 and 4.26 × 10⁵ m/s. With one relaxation time, the current's spin polarisation is 15%, in favour of the majority spin."]}, "run_times": {"this_property": ["r²SCAN single point with band energies, 3 runs (9 atoms, 624 k-points, spin-polarised): from 24 s (bands at 49 k-points) to 50 s (bands at 320 k-points) on 16 vCPUs (AMD EPYC), summing to 1.7 min.", "BoltzTraP2, band interpolation and Boltzmann transport, 2 runs (9 atoms, 15 bands): 3 s (49 irreducible k-points) and 4 s (108 irreducible k-points) on 4 vCPUs (AMD EPYC).", "Together these used 28 vCPU-minutes."]}}